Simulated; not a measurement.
{"formula": "AgBiW2O8", "space_group": "I-4", "property": "orbital make-up of the electronic states", "method": {"name": "r²SCAN, with Löwdin's projections of the states", "program": "our DFT code", "known_error": "In our tests on 61 crystals, our DFT code and VASP agreed within 0.05 eV on a centre and 1 point on a share nine times in ten, but another choice of orbitals often changes a share by 10 to 60% of itself, and typically moves a centre by 0.1 eV, or by 0.3 for an early metal's d and 0.7 for a metal's p."}, "notes": ["Our DFT code projects the states on free atoms' orbitals, made orthogonal by Löwdin's method, and our own script averages over energy, so counts and shares are approximate.", "A shell's centre is the mean energy of the middle 80% of its filled states, over all its element's atoms, and its marks are the means around their 10% and 90% points. Its count includes its share of the bonds, so a formally empty shell has one too.", "What a shell has below the lowest energy that is counted, as in the 2s bands of N, O and F, is left out, so its count can be short.", "Energies are from the valence-band top, and states are counted down to −12 eV, or −17 for Bi 6s. A shell may have gaps between its marks, so its centre is a mean and needn't be a level. Weight in a distant band can pull a mark far out, and the centre too.", "The shares of the highest filled and the lowest empty state are means over any states that are degenerate with them. Those within 0.3 eV can differ, since a flatter band nearby can outweigh that state.", "The rest of the states lies in shells that aren't named, such as most elements' outer s, or in no orbital, as between the atoms. Most metals' empty p shells aren't projected on, so their neighbours' counts and shares take in part of that weight.", "These states are calculated without spin–orbit coupling, which would split Bi 6p and W 5d.", "The remaining notes are on the crystal's structure and ground state.", "r²SCAN puts Cu's and Ag's filled d levels too high, so such a compound's gap is typically 0.8 to 1.5 eV too narrow, and can close.", "With spin–orbit coupling a gap in r²SCAN is usually too narrow, so it needn't be nearer the real one than the gap without."], "values": {"filled_shells": {"Ag 4d": {"electrons_per_atom": 9.9, "centre_eV": -0.65, "lower_mark_eV": -2.8, "upper_mark_eV": -0.1}, "Bi 6s": {"electrons_per_atom": 1.8, "centre_eV": -8.68, "lower_mark_eV": -10.1, "upper_mark_eV": -1.6}, "Bi 6p": {"electrons_per_atom": 1.1, "centre_eV": -5.03, "lower_mark_eV": -6.1, "upper_mark_eV": -2.5}, "W 5d": {"electrons_per_atom": 3.1, "centre_eV": -4.82, "lower_mark_eV": -5.9, "upper_mark_eV": -2.9}, "O 2p": {"electrons_per_atom": 4.8, "centre_eV": -3.36, "lower_mark_eV": -5.6, "upper_mark_eV": -1.4}}, "shares_within_0.3_eV_of_the_valence_band_top_percent": {"Ag 4d": 73, "O 2p": 22, "W 5d": 2, "the rest": 2}, "shares_within_0.3_eV_of_the_conduction_band_bottom_percent": {"W 5d": 48, "Bi 6p": 28, "O 2p": 15, "the rest": 9}, "shares_of_the_highest_filled_state_percent": {"Ag 4d": 67, "O 2p": 30, "W 5d": 2, "the rest": 2}, "shares_of_the_lowest_empty_state_percent": {"W 5d": 47, "Bi 6p": 32, "O 2p": 12, "the rest": 8}}, "structure": {"cell": {"a": 5.311, "c": 11.467}, "sites": [["Ag", "2a", 0, 0, 0], ["Bi", "2c", 0, 0.5, 0.25], ["W", "2b", 0, 0, 0.5], ["W", "2d", 0, 0.5, 0.75], ["O", "8g", 0.1457, 0.237, 0.4116], ["O", "8g", 0.1592, 0.7371, 0.8331]], "relaxed_in": "r²SCAN", "starting_structure": "a calculated one from the Open Quantum Materials Database"}, "ground_state": {"method": "r²SCAN", "program": "our DFT code", "energy_above_hull_meV_per_atom": 11, "magnetic_order": "none"}, "notes_on_the_results": {"notes": ["The remaining notes are on the crystal's structure and ground state.", "The crystal lies 11 meV per atom above another structure of this formula, one from the Materials Project in space group C2/m."]}, "run_times": {"this_property": ["Our DFT code, r²SCAN single point with density of states (12 atoms, 5×5×5 k-mesh, 12×12×12 k-mesh for the density of states): 27 s on 16 vCPUs (AMD EPYC)."]}}